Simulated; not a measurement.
{"formula": "YCoZn4", "space_group": "Pmma", "property": "magnetic ground state among collinear orders", "method": {"name": "r²SCAN", "program": "dft", "known_error": "On metals of V to Ni other than oxides and halides in our tests, it told rightly whether a magnet has a net moment or is an antiferromagnet in 82 of 96, made strong magnets' net moments 14% too large on average, and gave moments to 13 of 22 that have no magnetic order. Its competing phases and elements may have used any of our builds. Put on one zero, their energies agreed within 0.13 meV per atom in nine of ten, but about one magnetic run in fifty ended in another state."}, "notes": ["The moments are spins alone, and a site's is that within a sphere whose radius is about 0.4 of its atom's shortest bond.", "r²SCAN puts the magnetic metals Cr, Fe and Co too low in energy beside many of their compounds, so one that has been made can seem unstable, most of all where that element is among its competing phases.", "Plain r²SCAN's moments in the antiferromagnetic metals that we tested were about right where the measured ones are large, but 1 to 2 μB too high where those are about 2 μB or less. Plain r²SCAN also gives moments, small or large, to many metals that have no magnetic order."], "caution": "Some of these results are doubtful; see the notes after them.", "structure": {"cell": {"a": 7.382, "b": 3.937, "c": 6.697}, "sites": [["Y", "2e", 0.25, 0, 0.3895], ["Co", "2e", 0.25, 0, 0.7859], ["Zn", "2a", 0, 0, 0], ["Zn", "2f", 0.25, 0.5, 0.0404], ["Zn", "4j", 0.063, 0.5, 0.6963]], "relaxed_in": "r²SCAN", "starting_structure": "a calculated one from the Alexandria database"}, "values": {"magnetic_order": "antiferromagnetic", "kind_of_order_is_decided_in_this_method": true, "net_moment_μB_per_formula_unit": 0.0, "site_moments_μB": {"Y": [0.07, -0.07], "Co": [0.89, -0.89]}, "list_of_orders": [{"order": "the ground state's order (spins opposed in all of the Co–Co pairs at 3.98 Å, half at 4.64 Å, half at 6.60 Å and all at 6.64 Å)", "energy_meV_per_magnetic_atom": -10.5}, {"order": "spins opposed in all of the Co–Co pairs at 3.98 Å, half at 4.64 Å, half at 6.60 Å and none at 6.64 Å", "energy_meV_per_magnetic_atom": -9.1}, {"order": "spins opposed in all of the Co–Co pairs at 3.98 Å, none at 4.64 Å, all at 6.60 Å and none at 6.64 Å", "energy_meV_per_magnetic_atom": -6.6}, {"order": "spins opposed in all of the Co–Co pairs at 3.98 Å, all at 4.64 Å, all at 6.60 Å and all at 6.64 Å (0.7 μB on Co)", "energy_meV_per_magnetic_atom": -5.8}, {"order": "no moments", "energy_meV_per_magnetic_atom": 0}]}, "ground_state": {"method": "r²SCAN", "program": "dft", "energy_above_hull_meV_per_atom": 100}, "notes_on_the_results": {"notes": ["By their coarse meshes of k-points, the list's energies can be several meV off.", "Spins are opposed in all of the Co–Co pairs at 3.94 Å and in half at 4.67 Å. The spins form alternating (111) layers, 3.1 Å apart. Only some starts reach its moments, and DFT often gives such a metal moments that the real one lacks, so this one's may not be real.", "This is the lowest state found from 15 collinear starts. The list's distances and energies, per Co, are from rougher runs with fewer k-points, on the structure relaxed from parallel spins. With the two compared states relaxed and with the full k-points, this state lies 18.5 meV per Co below the state without moments. The list leaves out further states, from −5.7 up."]}}